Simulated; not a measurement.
{"formula": "Hf6RuBi2", "space_group": "P-62m", "property": "Bader charges", "method": {"name": "r²SCAN, with Bader's analysis of the density", "program": "our DFT code", "known_error": "In our tests on over 100 crystals, our DFT code's and VASP's mean charges of an element differed by 0.01 e in the median, and by about 0.3 e at most, in perchlorates, where our DFT code's match a calculation with all the electrons."}, "notes": ["Sites are numbered by element in the order of the structure's list, and are given only where an element's atoms differ by 0.05 e or more.", "A Bader charge is not an oxidation state: in a salt it's usually smaller, and in an alloy it also counts how the atoms share the space.", "Our own script averages the atoms' charges, and gives any maximum of the density on a bond between two like atoms of a non-metal or metalloid to those atoms.", "Electrons between the atoms, as in an electride, count as an atom's unless the density has a maximum there.", "The values leave out spin–orbit coupling."], "values": {"mean_charges_e": {"Hf": 0.98, "Ru": -2.56, "Bi": -1.66}, "charges_of_unlike_sites_e": {"Hf1": 0.92, "Hf2": 1.04}, "mean_basin_volumes_Å3": {"Hf": 18.1, "Ru": 25.7, "Bi": 30.9}}, "structure": {"cell": {"a": 7.907, "c": 3.627}, "sites": [["Hf", "3f", 0.3906, 0, 0], ["Hf", "3g", 0.7564, 0, 0.5], ["Ru", "1a", 0, 0, 0], ["Bi", "2d", "1/3", "2/3", 0.5]], "relaxed_in": "r²SCAN", "starting_structure": "a calculated one from the Alexandria database"}, "ground_state": {"method": "r²SCAN", "program": "our DFT code", "energy_above_hull_meV_per_atom": 22, "magnetic_order": "none"}, "run_times": {"this_property": ["Our DFT code, r²SCAN single point with Bader charges (9 atoms, 686 k-points): 43 s on 4 vCPUs (AMD EPYC)."]}}